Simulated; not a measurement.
{"formula": "RbK2NpBr6", "space_group": "P2_1/c", "property": "relaxed structure and formation energy", "method": {"name": "r²SCAN+U (U = 1 eV on Np)", "program": "dft", "known_error": "On 18 oxides and halides of Np and Pu in our tests, each left out of the fit of its elements' energies, it missed measured formation enthalpies by 0.04 eV per atom on average, but, partly against estimated enthalpies, it put some halides 0.05 to 0.27 too low."}, "notes": ["A learned potential took the relaxation's first steps, and DFT finished it. No distortion of lower symmetry was looked for, except any that an order of spins or orbitals brings, so the crystal may be unstable against one.", "The values with spin–orbit coupling rest on a further run, with no atom moved and the spins started along c. All the others leave it out.", "The hull is built from a list of measured and predicted phases of these elements, in the same method. Most of those were relaxed by a learned potential and then loosely by DFT, which in a few left the potential's cell as it was.", "The energies of the metals with a U, and of O₂, F₂ and Cl₂, each have a shift that is fitted to measured formation enthalpies.", "In our tests on halides, partly against estimated enthalpies, the method favoured trivalent Np too much, by up to 0.25 eV per atom, which bears on the energy above the hull.", "A label such as Br1 counts that element's sites, in the structure's order.", "The formation energy is relative to bcc Rb, bcc K, Np's fitted energy and solid Br₂.", "Our list of phases has no other structure of this formula, so none was compared.", "The moments on neptunium are the spins alone, without the orbital moment, which opposes the spin and is usually as large or larger. The real moments on neptunium, and their order, may be quite different, or they may vanish.", "Neptunium has no stable isotope, so this crystal is radioactive.", "The formation energy isn't corrected for spin–orbit coupling.", "In our tests on NpO₂ and PuO₂, the gap in r²SCAN+U was 0.9 to 1.4 eV too narrow (against the measured gaps in McCleskey et al., J. Appl. Phys. 113, 013515, 2013).", "r²SCAN+U can choose the wrong magnetic order, or give one to a crystal that really has none."], "caution": "Some of these results are doubtful; see the notes after them.", "values": {"formation_energy_eV_per_atom": -1.991, "energy_above_hull_meV_per_atom": 31, "band_gap_eV": 2.85, "gap_is_direct": true, "least_direct_gap_eV": 2.85, "density_g_per_cm3": 3.77, "volume_Å3_per_atom": 38.77, "magnetic_order": "ferromagnetic", "kind_of_order_is_decided_in_this_method": false, "net_moment_μB_per_formula_unit": 4.0, "band_gap_with_spin_orbit_eV": 2.76, "dimensions_of_bonding": 3, "is_polar": false, "nearest_neighbours_Å": {"Np–Br": 2.89, "K–Br": 3.3, "Rb–Br": 3.31}, "neighbours": {"Rb": "6 Br (2 at 3.31 and 4 at 3.41 Å) [RbBr₆ octahedron, angles 82 to 98°]", "K": "7 Br at 3.30 to 3.95 Å [1 more Br at 4.43 Å]", "Np": "6 Br (2 at 2.89, 2 at 2.91 and 2 at 2.92 Å) [NpBr₆ octahedron]", "Br1": "1 Np at 2.91 Å, 2 K at 3.30 and 3.32 Å and 1 Rb at 3.41 Å", "Br2": "1 Np at 2.89 Å, 3 K (1 at 3.31, 1 at 3.65 and 1 at 3.95 Å) and 1 Rb at 3.31 Å", "Br3": "1 Np at 2.92 Å, 2 K at 3.38 and 3.51 Å and 1 Rb at 3.41 Å"}, "lowest_mixture_of_other_formulas": [{"formula": "K2NpBr5", "space_group": "Pnma", "share_of_atoms": 0.4, "formation_energy_eV_per_atom": -2.023, "structure_is_by_analogy": true}, {"formula": "Rb2NpBr5", "space_group": "Pnma", "share_of_atoms": 0.4, "formation_energy_eV_per_atom": -2.038, "structure_is_by_analogy": true}, {"formula": "KBr", "space_group": "Fm-3m", "share_of_atoms": 0.2, "formation_energy_eV_per_atom": -1.988, "structure_is_from": "the Materials Project"}], "energy_above_that_mixture_meV_per_atom": 31}, "structure": {"cell": {"a": 7.849, "b": 8.646, "c": 14.12, "beta": 125.98}, "sites": [["Rb", "2a", 0, 0, 0], ["K", "4e", 0.2761, 0.0855, 0.7411], ["Np", "2d", 0.5, 0, 0.5], ["Br", "4e", 0.119, 0.0752, 0.2701], ["Br", "4e", 0.2644, 0.6718, 0.0635], ["Br", "4e", 0.4317, 0.217, 0.0867]], "relaxed_in": "r²SCAN+U (U = 1 eV on Np)", "before_relaxation": {"source": "a calculated one from the Alexandria database", "space_group": "P2_1/c", "cell": {"a": 7.991, "b": 8.597, "c": 14.116, "beta": 123.86}, "sites": [["Rb", "2a", 0, 0, 0], ["K", "4e", 0.2856, 0.0833, 0.7519], ["Np", "2d", 0.5, 0, 0.5], ["Br", "4e", 0.1328, 0.0633, 0.2774], ["Br", "4e", 0.2873, 0.6776, 0.0748], ["Br", "4e", 0.4199, 0.2148, 0.0788]]}}, "notes_on_the_results": {"notes": ["The magnetic order is undecided, since the lowest states are too close to rank with confidence. The spins lie 7.8 Å or more apart and hardly couple, so they would be paramagnetic at all but the lowest temperatures.", "Occupations of the f shells' natural orbitals, out of 1 for each spin, with U = 1 eV on Np: Np, majority 1.00 × 4, 0.04 × 2, 0.01 and minority 0.04, 0.03 × 2, 0.01 × 3, 0.00. These 5f orbitals are found without spin–orbit coupling, which would mix them, so the real states are combinations of them.", "The electrons with a U may settle in several states, and this is the lowest that a search found in this cell.", "The band gap is direct, at Γ. Both edges of the gap belong to the majority spin. The conduction bands are as low at the zone-boundary point k = (0.5, 0, −1), to within 0.01 eV. Here k is in the reciprocal axes of the conventional cell."]}, "run_times": {"relaxation_and_ground_state": ["The learned potential PET-OMat, first guess at the structure, which DFT may not use (20 atoms): 8 s on 4 vCPUs (Intel Xeon).", "r²SCAN+U single point, 6 runs (20 atoms, spin-polarised): from 38 s (8 k-points, light settings) to 3.5 min (12 k-points) on 4 vCPUs (Intel Xeon), summing to 8.4 min.", "r²SCAN+U single point, 6 runs (spin-polarised, light settings): from 25 s (20 atoms, 18 k-points) to 35 s (40 atoms, 9 k-points) on 16 vCPUs (Intel Xeon), summing to 3.0 min.", "r²SCAN+U search for the lowest filling of the orbitals, 2 runs (20 atoms, 4 k-points, spin-polarised, light settings): 66 s to 3.0 min each on 4 vCPUs (Intel Xeon).", "r²SCAN+U relaxation, 3 runs (20 atoms, spin-polarised): from 5.5 min (60 k-points, 2 steps) to 6.8 min (12 k-points, 14 steps) on 16 vCPUs (Intel Xeon), summing to 19 min.", "r²SCAN+U single point with band energies, 3 runs (20 atoms, spin-polarised): from 31 s (8 k-points, bands at 18 k-points) to 3.0 min (60 k-points, bands at 57 k-points) on 16 vCPUs, summing to 5.7 min.", "r²SCAN+U+SOC single point with band energies (20 atoms, 8 k-points, bands at 18 k-points): 17 min on 16 vCPUs (Intel Xeon).", "Together these used 13 vCPU-hours."]}}